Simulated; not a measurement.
{"material": "amorphous Hf₀.₉Lu₀.₁O₁.₉₅ on Si", "family": "amorphous insulators on silicon, germanium and other cubic channels", "design": {"channel": "Si", "host": "Hf", "guest": "Lu", "share": 0.1, "nitrogen": 0}, "what": "one periodic stack of amorphous Hf₀.₉Lu₀.₁O₁.₉₅ and Si(001), with two interfaces", "formula": "Hf34Lu4O90Si88", "method": "A stack is periodic, with two abrupt interfaces on Si(001), and has no native oxide, interlayer, hydrogen or fixed charge. The insulator has just enough extra anions to take the electrons of the faces' cut bonds. The insulator was melted and quenched between the faces by the learned potential PET-MAD, with every mass set to 25 u, under restraints that keep the channel whole, its back bonds free of anions, the anions apart and the film unpolarised. Then r²SCAN relaxed it for up to about eight steps at one k-point, with the channel's inner planes held, and lined up the two sides by the potentials at their atoms. The insulator's edges are medians over 6 cells of the glass alone, which PET-MAD quenched and r²SCAN relaxed. They are from PBE0 with 1/ε∞ of exact exchange, in one snapshot of PET-MAD's zero-point and 300 K vibrations. The channel's edges are HSE06's at r²SCAN's lattice, with the valence edge raised as spin–orbit coupling raises r²SCAN's. The code is our DFT code, but for the channel's lattice and spin–orbit shift and the glass's ε∞, which are VASP's.", "check_against_measurements": {"summary": "This method failed its check, against internal photoemission from one group on 12 channels and photoemission from seven groups on silicon. Between channels, a change in the insulator's conduction edge over the channel's valence edge was 0.68 eV off (root mean square), where 0.5 was allowed and predicting no change gives 0.70. A change of insulator was 0.69 eV off for electrons, against 0.64, and 0.87 for holes, against 0.92. Without silica, both were about twice as far off as predicting no change. Against internal photoemission, the conduction edges of insulators other than silica lay 0.5 eV too low on silicon, on average, and 0.5 eV too high on germanium. Barriers for holes were 0.7 eV too high on average, and Al₂O₃'s and HfO₂'s on silicon 0.9 to 2.3 eV too high. Nine of the alloy channels weren't compared, SiGe among them. The channel's gap, which the barrier for electrons subtracts, is unchecked, as are the density, the permittivity and the bonds.", "properties": {}}, "caveats": ["The potential feels no long-range field, and it sets where the ions near the interface end up, and so the interface's dipole. Melting eight pairs again in r²SCAN moved their mean barriers by up to 0.7 eV, and the standard errors leave that out.", "A stack has a gap if r²SCAN gives it over 0.3 eV at its one k-point. The others are averaged in, and the mean is unsound if they are the majority.", "By our own rule, a cell is partly crystallised if its cations' strongest Bragg peak is over half a perfect crystal's. Glassy ones have 0.15 to 0.4 of it, and some lie between.", "The hybrid's gaps of these glasses can miss those of real films by about 2 eV either way. Silica's is 9.9 eV against a measured 8.9 (Afanas'ev and Stesmans, 2000)."], "against_photoemission": "This very pair wasn't compared. In the check's HfO₂ on Si, the insulator's conduction edge over the channel's valence edge is 0.65 eV below the median of 3 series of measurements (whose values span 0.1 eV), and the barrier for holes is 1.12 eV above the median of 6 series of measurements (whose values span 0.6 eV). In the check's Hf₀.₉Si₀.₁O₂ on Si, the insulator's conduction edge over the channel's valence edge is 0.25 eV below one group's measured value, and the barrier for holes is 0.63 eV above one group's measured value. This design may miss by another amount.", "this_stack": {"electron_barrier_ev": 1.473, "hole_barrier_ev": 3.598, "r2scan_gap_at_one_k_point_ev": 1.301}, "mean_of_all_stacks": {"electron_barrier_ev": 1.432, "hole_barrier_ev": 3.639, "percent_with_a_gap": 100.0}, "partly_crystallised": false, "strongest_bragg_peak_of_the_cations": 0.267, "mean_atom_of_the_channel_faces": {"bonds_to_insulator_anions": 2.0, "bonds_to_insulator_cations": 0.0, "bonds_along_the_face": 0.0, "share_with_under_four_bonds": 0.0}, "largest_force_left_ev_angstrom": 0.07, "quench_ps": 14.1, "structure_from_learned_potential": {"lattice_angstrom": [[10.88, 0.0, 0.0], [0.0, 10.88, 0.0], [0.0, 0.0, 29.5]], "sites_fractional": [["Si", 0.9756, 0.9849, 0.4637], ["Si", 0.2705, 0.2775, 0.4637], ["Si", 0.0299, 0.5194, 0.4641], ["Si", 0.2269, 0.7378, 0.4638], ["Si", 0.5183, 0.0167, 0.4504], ["Si", 0.7172, 0.2268, 0.4578], ["Si", 0.4863, 0.4776, 0.4617], ["Si", 0.7737, 0.7738, 0.4586], ["Si", 0.1309, 0.3805, 0.4158], ["Si", 0.3694, 0.1324, 0.414], ["Si", 0.1213, 0.8788, 0.4172], ["Si", 0.3776, 0.6301, 0.4197], ["Si", 0.6208, 0.3744, 0.4122], ["Si", 0.875, 0.1281, 0.4166], ["Si", 0.6335, 0.8748, 0.4103], ["Si", 0.8817, 0.6235, 0.4175], ["Si", 0.0023, 0.2531, 0.3708], ["Si", 0.2476, 0.0006, 0.3699], ["Si", 0.0014, 0.75, 0.3695], ["Si", 0.2553, 0.5049, 0.3698], ["Si", 0.4967, 0.2506, 0.3669], ["Si", 0.7556, 0.0049, 0.3672], ["Si", 0.4999, 0.7489, 0.3695], ["Si", 0.7527, 0.5023, 0.3701], ["Si", 0.125, 0.125, 0.3227], ["Si", 0.375, 0.375, 0.3227], ["Si", 0.125, 0.625, 0.3227], ["Si", 0.375, 0.875, 0.3227], ["Si", 0.625, 0.125, 0.3227], ["Si", 0.875, 0.375, 0.3227], ["Si", 0.625, 0.625, 0.3227], ["Si", 0.875, 0.875, 0.3227], ["Si", 0.0, 0.0, 0.2766], ["Si", 0.25, 0.25, 0.2766], ["Si", 0.0, 0.5, 0.2766], ["Si", 0.25, 0.75, 0.2766], ["Si", 0.5, 0.0, 0.2766], ["Si", 0.75, 0.25, 0.2766], ["Si", 0.5, 0.5, 0.2766], ["Si", 0.75, 0.75, 0.2766], ["Si", 0.125, 0.375, 0.2305], ["Si", 0.375, 0.125, 0.2305], ["Si", 0.125, 0.875, 0.2305], ["Si", 0.375, 0.625, 0.2305], ["Si", 0.625, 0.375, 0.2305], ["Si", 0.875, 0.125, 0.2305], ["Si", 0.625, 0.875, 0.2305], ["Si", 0.875, 0.625, 0.2305], ["Si", 0.0, 0.25, 0.1844], ["Si", 0.25, 0.0, 0.1844], ["Si", 0.0, 0.75, 0.1844], ["Si", 0.25, 0.5, 0.1844], ["Si", 0.5, 0.25, 0.1844], ["Si", 0.75, 0.0, 0.1844], ["Si", 0.5, 0.75, 0.1844], ["Si", 0.75, 0.5, 0.1844], ["Si", 0.125, 0.125, 0.1383], ["Si", 0.375, 0.375, 0.1383], ["Si", 0.125, 0.625, 0.1383], ["Si", 0.375, 0.875, 0.1383], ["Si", 0.625, 0.125, 0.1383], ["Si", 0.875, 0.375, 0.1383], ["Si", 0.625, 0.625, 0.1383], ["Si", 0.875, 0.875, 0.1383], ["Si", 0.0028, 0.9927, 0.0925], ["Si", 0.2504, 0.2548, 0.0921], ["Si", 0.9988, 0.4983, 0.09], ["Si", 0.248, 0.7547, 0.0901], ["Si", 0.4938, 0.0007, 0.0896], ["Si", 0.7508, 0.253, 0.0922], ["Si", 0.5001, 0.4963, 0.0912], ["Si", 0.747, 0.753, 0.0903], ["Si", 0.1249, 0.3694, 0.0433], ["Si", 0.37, 0.1358, 0.0434], ["Si", 0.1196, 0.8759, 0.04], ["Si", 0.3703, 0.6202, 0.0467], ["Si", 0.6263, 0.3727, 0.0431], ["Si", 0.8768, 0.1197, 0.0505], ["Si", 0.6135, 0.8698, 0.0422], ["Si", 0.8753, 0.6289, 0.044], ["Si", 0.0109, 0.2222, 0.0012], ["Si", 0.2276, 0.0288, 0.9976], ["Si", 0.0137, 0.726, 0.9918], ["Si", 0.2271, 0.5189, 0.9987], ["Si", 0.5269, 0.2258, 0.9954], ["Si", 0.7328, 0.0186, 0.0049], ["Si", 0.507, 0.716, 0.996], ["Si", 0.7319, 0.5215, 0.9997], ["O", 0.9796, 0.9651, 0.8777], ["Hf", 0.1035, 0.1538, 0.5582], ["O", 0.9206, 0.3365, 0.8204], ["O", 0.9298, 0.2381, 0.5759], ["O", 0.0772, 0.8394, 0.6142], ["O", 0.5727, 0.7904, 0.6734], ["O", 0.0775, 0.3175, 0.8984], ["Hf", 0.8149, 0.0201, 0.7194], ["Lu", 0.3651, 0.8843, 0.9026], ["O", 0.1174, 0.617, 0.9841], ["Hf", 0.0338, 0.2421, 0.773], ["O", 0.2282, 0.0233, 0.8816], ["Hf", 0.8908, 0.3587, 0.9044], ["O", 0.8745, 0.8771, 0.4763], ["Lu", 0.9182, 0.907, 0.809], ["O", 0.1432, 0.1733, 0.7184], ["O", 0.6258, 0.6241, 0.9848], ["O", 0.2296, 0.9881, 0.781], ["Hf", 0.7579, 0.1938, 0.8282], ["Hf", 0.6308, 0.3562, 0.555], ["Hf", 0.425, 0.7722, 0.713], ["O", 0.5329, 0.7885, 0.5702], ["O", 0.2628, 0.8783, 0.6957], ["Hf", 0.3375, 0.606, 0.9024], ["O", 0.7513, 0.8707, 0.7623], ["Hf", 0.5894, 0.9418, 0.791], ["O", 0.7976, 0.8651, 0.675], ["O", 0.1168, 0.6267, 0.7269], ["O", 0.0724, 0.7778, 0.8171], ["O", 0.88, 0.5345, 0.8706], ["O", 0.9576, 0.3495, 0.7271], ["O", 0.6197, 0.1156, 0.4688], ["Hf", 0.6433, 0.8939, 0.6224], ["O", 0.6828, 0.2535, 0.6082], ["O", 0.7136, 0.3457, 0.8746], ["O", 0.8823, 0.1776, 0.8822], ["Hf", 0.2141, 0.9606, 0.6319], ["O", 0.3031, 0.8135, 0.6025], ["Hf", 0.069, 0.119, 0.8935], ["O", 0.3279, 0.6768, 0.7647], ["O", 0.5542, 0.5037, 0.6004], ["O", 0.8165, 0.958, 0.5957], ["O", 0.5355, 0.518, 0.9063], ["O", 0.2172, 0.7551, 0.9014], ["O", 0.6543, 0.5729, 0.8283], ["O", 0.1345, 0.1883, 0.8296], ["O", 0.341, 0.2577, 0.8675], ["O", 0.8083, 0.972, 0.9613], ["Lu", 0.3166, 0.3753, 0.5738], ["Hf", 0.5057, 0.1829, 0.6325], ["Hf", 0.9415, 0.4477, 0.5749], ["O", 0.9529, 0.4174, 0.6431], ["O", 0.1568, 0.5491, 0.8718], ["O", 0.8887, 0.6585, 0.6728], ["Hf", 0.9818, 0.5193, 0.7023], ["O", 0.0831, 0.0935, 0.6255], ["Hf", 0.5452, 0.2821, 0.7598], ["O", 0.3762, 0.381, 0.4776], ["O", 0.8936, 0.1132, 0.7803], ["O", 0.4493, 0.9491, 0.4914], ["O", 0.3953, 0.3391, 0.6389], ["O", 0.3228, 0.9731, 0.9625], ["O", 0.7068, 0.7096, 0.5008], ["O", 0.5609, 0.7398, 0.7632], ["O", 0.4305, 0.7317, 0.9485], ["Hf", 0.512, 0.3412, 0.8836], ["O", 0.5142, 0.0135, 0.5947], ["O", 0.9199, 0.2897, 0.9664], ["Hf", 0.3058, 0.0639, 0.7261], ["O", 0.9975, 0.4475, 0.5103], ["O", 0.1464, 0.3091, 0.5987], ["O", 0.7417, 0.732, 0.5996], ["O", 0.9961, 0.6331, 0.583], ["Hf", 0.0667, 0.2676, 0.6623], ["O", 0.7839, 0.4907, 0.948], ["Hf", 0.7348, 0.7112, 0.7152], ["O", 0.0289, 0.0485, 0.5092], ["Lu", 0.1396, 0.8139, 0.7528], ["O", 0.4467, 0.4471, 0.758], ["O", 0.6297, 0.1181, 0.9879], ["O", 0.8558, 0.5912, 0.7545], ["O", 0.7122, 0.3429, 0.7792], ["O", 0.8645, 0.7645, 0.8571], ["O", 0.2186, 0.2472, 0.5146], ["Hf", 0.1734, 0.7051, 0.5701], ["O", 0.5618, 0.2231, 0.8302], ["O", 0.8992, 0.1492, 0.6773], ["O", 0.4984, 0.2702, 0.944], ["O", 0.2963, 0.4835, 0.9517], ["O", 0.6701, 0.7754, 0.9103], ["O", 0.4563, 0.9747, 0.8401], ["Hf", 0.6969, 0.6019, 0.8983], ["O", 0.2541, 0.032, 0.5687], ["Hf", 0.635, 0.64, 0.5567], ["Hf", 0.8044, 0.8957, 0.9009], ["O", 0.4309, 0.7175, 0.8553], ["O", 0.6511, 0.5592, 0.697], ["O", 0.669, 0.0597, 0.6596], ["O", 0.7307, 0.9954, 0.8445], ["O", 0.5521, 0.5031, 0.5113], ["O", 0.2592, 0.5568, 0.5733], ["O", 0.9629, 0.7577, 0.9405], ["O", 0.7706, 0.4912, 0.5638], ["Hf", 0.4759, 0.6092, 0.806], ["O", 0.262, 0.7904, 0.5152], ["O", 0.1737, 0.3965, 0.7833], ["O", 0.1094, 0.1213, 0.9704], ["O", 0.3487, 0.0866, 0.6586], ["O", 0.3833, 0.1842, 0.7676], ["O", 0.7372, 0.2892, 0.5067], ["Hf", 0.3197, 0.0983, 0.8301], ["O", 0.6599, 0.0971, 0.7617], ["O", 0.9771, 0.9186, 0.7368], ["O", 0.5612, 0.2884, 0.6921], ["O", 0.16, 0.4213, 0.6877], ["O", 0.3765, 0.4774, 0.8482], ["O", 0.4787, 0.2565, 0.5651], ["Hf", 0.0467, 0.7019, 0.8774], ["Hf", 0.5143, 0.4712, 0.6663], ["Hf", 0.8089, 0.483, 0.8063], ["O", 0.4599, 0.9481, 0.7403], ["Hf", 0.8205, 0.1324, 0.6171], ["O", 0.3829, 0.5932, 0.6847], ["Hf", 0.2624, 0.507, 0.7341], ["Hf", 0.9053, 0.7808, 0.6227], ["O", 0.1237, 0.6335, 0.4812], ["Hf", 0.2021, 0.3772, 0.851], ["Hf", 0.4005, 0.9121, 0.5532]]}, "structure_after_r2scan": {"lattice_angstrom": [[10.88, 0.0, 0.0], [0.0, 10.88, 0.0], [0.0, 0.0, 29.5]], "sites_fractional": [["Si", 0.9751, 0.9805, 0.4639], ["Si", 0.2713, 0.2754, 0.4635], ["Si", 0.0309, 0.5194, 0.4658], ["Si", 0.2277, 0.7352, 0.464], ["Si", 0.5219, 0.0162, 0.4514], ["Si", 0.7195, 0.2246, 0.4585], ["Si", 0.4857, 0.4736, 0.4629], ["Si", 0.7743, 0.7716, 0.4594], ["Si", 0.131, 0.3805, 0.4168], ["Si", 0.3714, 0.1299, 0.415], ["Si", 0.122, 0.8764, 0.4177], ["Si", 0.3788, 0.6278, 0.4207], ["Si", 0.6214, 0.3723, 0.4134], ["Si", 0.8763, 0.1262, 0.4173], ["Si", 0.6342, 0.8734, 0.4113], ["Si", 0.8822, 0.6221, 0.4186], ["Si", 0.002, 0.2526, 0.3708], ["Si", 0.2478, 0.0, 0.3701], ["Si", 0.001, 0.7486, 0.3696], ["Si", 0.2554, 0.5041, 0.37], ["Si", 0.4967, 0.25, 0.3673], ["Si", 0.7553, 0.0041, 0.3675], ["Si", 0.5002, 0.7487, 0.3697], ["Si", 0.7524, 0.5014, 0.3704], ["Si", 0.125, 0.125, 0.3227], ["Si", 0.375, 0.375, 0.3227], ["Si", 0.125, 0.625, 0.3227], ["Si", 0.375, 0.875, 0.3227], ["Si", 0.625, 0.125, 0.3227], ["Si", 0.875, 0.375, 0.3227], ["Si", 0.625, 0.625, 0.3227], ["Si", 0.875, 0.875, 0.3227], ["Si", 0.0, 0.0, 0.2766], ["Si", 0.25, 0.25, 0.2766], ["Si", 0.0, 0.5, 0.2766], ["Si", 0.25, 0.75, 0.2766], ["Si", 0.5, 0.0, 0.2766], ["Si", 0.75, 0.25, 0.2766], ["Si", 0.5, 0.5, 0.2766], ["Si", 0.75, 0.75, 0.2766], ["Si", 0.125, 0.375, 0.2305], ["Si", 0.375, 0.125, 0.2305], ["Si", 0.125, 0.875, 0.2305], ["Si", 0.375, 0.625, 0.2305], ["Si", 0.625, 0.375, 0.2305], ["Si", 0.875, 0.125, 0.2305], ["Si", 0.625, 0.875, 0.2305], ["Si", 0.875, 0.625, 0.2305], ["Si", 0.0, 0.25, 0.1844], ["Si", 0.25, 0.0, 0.1844], ["Si", 0.0, 0.75, 0.1844], ["Si", 0.25, 0.5, 0.1844], ["Si", 0.5, 0.25, 0.1844], ["Si", 0.75, 0.0, 0.1844], ["Si", 0.5, 0.75, 0.1844], ["Si", 0.75, 0.5, 0.1844], ["Si", 0.125, 0.125, 0.1383], ["Si", 0.375, 0.375, 0.1383], ["Si", 0.125, 0.625, 0.1383], ["Si", 0.375, 0.875, 0.1383], ["Si", 0.625, 0.125, 0.1383], ["Si", 0.875, 0.375, 0.1383], ["Si", 0.625, 0.625, 0.1383], ["Si", 0.875, 0.875, 0.1383], ["Si", 0.0028, 0.9926, 0.0929], ["Si", 0.251, 0.2538, 0.0926], ["Si", 0.9994, 0.4973, 0.0903], ["Si", 0.2478, 0.7542, 0.091], ["Si", 0.4941, 0.0002, 0.0902], ["Si", 0.7514, 0.2526, 0.0926], ["Si", 0.5021, 0.4951, 0.0916], ["Si", 0.7473, 0.7516, 0.0904], ["Si", 0.1258, 0.3678, 0.0437], ["Si", 0.3703, 0.1348, 0.0442], ["Si", 0.1201, 0.8747, 0.041], ["Si", 0.3709, 0.62, 0.0485], ["Si", 0.6288, 0.3719, 0.0429], ["Si", 0.8758, 0.1186, 0.0511], ["Si", 0.6125, 0.8685, 0.0429], ["Si", 0.8748, 0.6259, 0.0441], ["Si", 0.01, 0.2209, 0.0023], ["Si", 0.2276, 0.027, 0.9991], ["Si", 0.017, 0.7225, 0.9946], ["Si", 0.2314, 0.5173, 0.0008], ["Si", 0.5271, 0.2247, 0.9973], ["Si", 0.7313, 0.0173, 0.0065], ["Si", 0.5063, 0.7145, 0.9978], ["Si", 0.7321, 0.5213, 0.9984], ["O", 0.9817, 0.9494, 0.8775], ["Hf", 0.1082, 0.1436, 0.5579], ["O", 0.912, 0.3159, 0.827], ["O", 0.9361, 0.2336, 0.5797], ["O", 0.0771, 0.8347, 0.6115], ["O", 0.5702, 0.7883, 0.6744], ["O", 0.0757, 0.3057, 0.8997], ["Hf", 0.8128, 0.0165, 0.7206], ["Lu", 0.3672, 0.8821, 0.9034], ["O", 0.1229, 0.6162, 0.9858], ["Hf", 0.0286, 0.2388, 0.7756], ["O", 0.2286, 0.0198, 0.8823], ["Hf", 0.887, 0.3487, 0.9044], ["O", 0.8743, 0.874, 0.4786], ["Lu", 0.9099, 0.8917, 0.8096], ["O", 0.135, 0.1706, 0.7206], ["O", 0.6214, 0.6203, 0.9881], ["O", 0.2281, 0.981, 0.7827], ["Hf", 0.7535, 0.1835, 0.8311], ["Hf", 0.6341, 0.3502, 0.5557], ["Hf", 0.424, 0.7648, 0.7144], ["O", 0.5349, 0.783, 0.5717], ["O", 0.2601, 0.8708, 0.6965], ["Hf", 0.3399, 0.6039, 0.9038], ["O", 0.7472, 0.8674, 0.7625], ["Hf", 0.5836, 0.9345, 0.7911], ["O", 0.8001, 0.8593, 0.6759], ["O", 0.1188, 0.621, 0.7273], ["O", 0.0645, 0.7645, 0.8177], ["O", 0.8811, 0.5195, 0.8668], ["O", 0.9373, 0.38, 0.7455], ["O", 0.6213, 0.1153, 0.4711], ["Hf", 0.6445, 0.8886, 0.6236], ["O", 0.6827, 0.2475, 0.6097], ["O", 0.7081, 0.3216, 0.8804], ["O", 0.88, 0.1597, 0.8864], ["Hf", 0.2157, 0.9494, 0.6319], ["O", 0.3028, 0.8048, 0.6021], ["Hf", 0.0666, 0.1094, 0.8943], ["O", 0.3279, 0.6688, 0.7669], ["O", 0.5551, 0.4976, 0.6009], ["O", 0.8177, 0.9552, 0.5974], ["O", 0.5467, 0.5185, 0.9028], ["O", 0.2191, 0.7538, 0.9014], ["O", 0.6629, 0.5647, 0.8241], ["O", 0.131, 0.1829, 0.8298], ["O", 0.3395, 0.2542, 0.8688], ["O", 0.808, 0.9683, 0.9634], ["Lu", 0.3206, 0.3705, 0.5708], ["Hf", 0.503, 0.1788, 0.6333], ["Hf", 0.9429, 0.4428, 0.5766], ["O", 0.9543, 0.4041, 0.6467], ["O", 0.1546, 0.5443, 0.8764], ["O", 0.8881, 0.6513, 0.6723], ["Hf", 0.9816, 0.5162, 0.7035], ["O", 0.0847, 0.0832, 0.6262], ["Hf", 0.5429, 0.2751, 0.7613], ["O", 0.3742, 0.3797, 0.4809], ["O", 0.8912, 0.106, 0.7809], ["O", 0.4566, 0.9484, 0.4934], ["O", 0.3936, 0.3346, 0.6383], ["O", 0.3207, 0.9713, 0.9632], ["O", 0.708, 0.7059, 0.5019], ["O", 0.5585, 0.7355, 0.7644], ["O", 0.4295, 0.7299, 0.9501], ["Hf", 0.5145, 0.3391, 0.8857], ["O", 0.5134, 0.0072, 0.5974], ["O", 0.9194, 0.2905, 0.9677], ["Hf", 0.2982, 0.0585, 0.7273], ["O", 0.9976, 0.4466, 0.5123], ["O", 0.1551, 0.3004, 0.5989], ["O", 0.743, 0.7273, 0.6004], ["O", 0.9975, 0.6242, 0.5854], ["Hf", 0.0735, 0.2582, 0.6596], ["O", 0.7847, 0.4965, 0.946], ["Hf", 0.7367, 0.7064, 0.716], ["O", 0.0294, 0.0416, 0.5103], ["Lu", 0.1396, 0.8074, 0.7552], ["O", 0.4454, 0.4397, 0.7614], ["O", 0.6287, 0.1163, 0.9881], ["O", 0.8557, 0.6045, 0.7553], ["O", 0.7084, 0.3336, 0.782], ["O", 0.856, 0.7505, 0.8616], ["O", 0.2179, 0.2413, 0.5143], ["Hf", 0.1728, 0.6982, 0.568], ["O", 0.5556, 0.2172, 0.8311], ["O", 0.9014, 0.1497, 0.6797], ["O", 0.4944, 0.2724, 0.9465], ["O", 0.3033, 0.4836, 0.9539], ["O", 0.67, 0.7749, 0.9128], ["O", 0.4555, 0.9726, 0.8409], ["Hf", 0.7105, 0.6072, 0.8928], ["O", 0.258, 0.0267, 0.5697], ["Hf", 0.6367, 0.6355, 0.5573], ["Hf", 0.8034, 0.8957, 0.9029], ["O", 0.436, 0.7139, 0.8562], ["O", 0.6493, 0.5551, 0.6979], ["O", 0.6737, 0.054, 0.6624], ["O", 0.7277, 0.9869, 0.8455], ["O", 0.5529, 0.4971, 0.5127], ["O", 0.2594, 0.5516, 0.5742], ["O", 0.9663, 0.7526, 0.9429], ["O", 0.7725, 0.485, 0.5667], ["Hf", 0.4798, 0.6011, 0.8079], ["O", 0.2673, 0.7887, 0.5149], ["O", 0.1721, 0.3935, 0.7868], ["O", 0.1074, 0.1174, 0.9721], ["O", 0.3458, 0.0826, 0.6603], ["O", 0.3793, 0.1781, 0.7675], ["O", 0.7432, 0.2855, 0.508], ["Hf", 0.3196, 0.0963, 0.8312], ["O", 0.6552, 0.0904, 0.7626], ["O", 0.9764, 0.9089, 0.7393], ["O", 0.558, 0.2845, 0.693], ["O", 0.1529, 0.4083, 0.6926], ["O", 0.3737, 0.4752, 0.8506], ["O", 0.4822, 0.2498, 0.5656], ["Hf", 0.0491, 0.6994, 0.8803], ["Hf", 0.5145, 0.4654, 0.6662], ["Hf", 0.8209, 0.4696, 0.801], ["O", 0.4537, 0.9413, 0.7417], ["Hf", 0.8214, 0.129, 0.6191], ["O", 0.3822, 0.5833, 0.6868], ["Hf", 0.2619, 0.5006, 0.7368], ["Hf", 0.906, 0.7757, 0.6231], ["O", 0.1239, 0.634, 0.4855], ["Hf", 0.2009, 0.3733, 0.854], ["Hf", 0.4035, 0.9059, 0.5536]]}, "definitions": "The barrier for holes is the channel's valence edge less the insulator's, and that for electrons is the insulator's conduction edge less the channel's. By our own rule, the glass's valence edge passes over one filled level for every 20 anions, which in oxides usually puts it 0.2 to 0.7 eV under the highest, and with nitrogen can put it further. Its conduction edge passes over up to as many empty levels that are spread over fewer than ten atoms.", "run_times": ["r²SCAN and HSE06 on the channel's crystal in our DFT code (8 atoms): 26 s on 16 vCPUs (Intel Xeon).", "melt, quench and vibrations of the glass with PET-MAD, 6 runs (106 atoms): 2,102 to 2,278 s each on 4 vCPUs (AMD EPYC).", "r²SCAN relaxation of the glass in our DFT code, 6 runs (106 atoms): 373 to 878 s each on 16 vCPUs (AMD EPYC, Intel Xeon).", "levels of the glass in our DFT code, once with HSE06 and twice with dielectric-dependent PBE0, 6 runs (106 atoms): 499 to 894 s each on 16 vCPUs (AMD EPYC, Intel Xeon).", "melt and quench of the insulator on the channel with PET-MAD, 10 runs (216 atoms): 891 to 3,690 s each on 16 vCPUs (AMD EPYC).", "r²SCAN relaxation of the stack in our DFT code, 10 runs (216 atoms): 220 to 406 s each on 16 vCPUs (Intel Xeon)."]}